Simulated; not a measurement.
{"material": "LaScO₃/BaSn₀.₇₅Ti₀.₂₅O₃ on LaScO₃(001)", "family": "junctions of perovskite oxides", "design": {"substrate": "LaScO3", "face": "001", "first": "LaScO3", "second": "BaSn0.75Ti0.25O3"}, "junction": "LaScO₃/BaSn₀.₇₅Ti₀.₂₅O₃ on LaScO₃(001)", "structure": "perovskite", "substrate": "LaScO₃", "face": "(001)", "method": {"program": "dft", "version": "0.2.0 for most permittivities and relaxations of superlattices", "settings": "PAW at 520 eV. Each layer is relaxed in r²SCAN as a strained bulk crystal. Its band edges are those of a dielectric-dependent hybrid, which is PBE0 with its share of exact exchange set once to the inverse of the layer's electronic permittivity in r²SCAN. r²SCAN adds the shifts from a finer k-mesh and from spin–orbit coupling. The potentials at the atoms of an r²SCAN superlattice line up the two layers, whose middles are held while the interfaces relax, and the barriers are the mean of its two interfaces'."}, "check_against_measurements": {"summary": "The barrier for holes was compared with five measured junctions (Schafranek et al., 2011; Treske et al., 2015; Baniecki et al., 2017; Kim et al., 2019; Hoffmann et al., 2026), which are too few for a verdict. Two of the five are photoemission values that their authors think 0.3 and 0.4 eV too small, and two more junctions were left out since laboratories disagree. Its mean error was 0.58 eV in a value, more than the measured values' mean size of 0.34 eV, and 0.43 eV in a change between two junctions, which beats predicting no change (0.73 eV) only through one of the five. Two barriers calculated as 1.1 eV were measured as 0.16 and 0.30 eV, and one calculated as −0.54 eV as 0.15 eV. HSE06, which hadn't been chosen beforehand, did better on the same five, with 0.37 eV in a value and 0.16 eV in a change. The barrier for electrons did worse than predicting no change, with a mean error of 1.2 eV on six junctions, whose values were derived from valence offsets and gaps, or from tunnelling fits that their authors call underestimates (Kim et al., 2017 and 2019; Cho et al., 2021). Alloys and the gaps are unchecked.", "properties": {"barrier for holes": {"bar": "missed, with too few cases, an error in a change of 0.43 eV, against a bar of 0.35 and 0.73 for predicting no change, and an error in a value of 0.58 eV, against a bar of 0.17", "least_change_taken_as_resolved": "0.75 eV"}}, "failed": {"barrier for electrons": "an error in a change of 0.83 eV, against a bar of 0.13 and 0.27 for predicting no change"}}, "warnings": "An alloy is one small ordered cell, the interfaces are undoped, and the atoms don't vibrate. Whether a layer could be grown, or would relax its strain, separate or take another structure, is untested. Each bulk layer keeps a centre of inversion, so a ferroelectric is calculated unpolarised. The superlattice's free planes can polarise. In five junctions with a titanate, barring their moves in the plane changed the r²SCAN line-up by up to 0.05 eV. Relaxed in the DFT code's r²SCAN, eleven alloys' lattice constants lay from 0.1% below to 0.8% above the interpolated ones, so an alloy's strains can be out by that much. Two B cations in equal amounts are in rock-salt order, whose gap may be far from a random alloy's. The layers share an AO plane at one interface and a BO₂ plane at the other, and the barriers are the mean of the two. Those planes leave no charge even where the cations' valences differ, so any electron gas is left out.", "definitions": "The barrier for electrons is the second layer's conduction edge less the first's, and that for holes is the first's valence edge less the second's. Of the four methods, the last is the result, and the only one that the check against measurements speaks of. The substrate only sets the lattice in the plane. Strain is positive under tension, against a lattice that in an alloy is interpolated linearly between calculated ones.", "barriers_from_the_first_layer_into_the_second_eV": {"r²SCAN": {"electrons": -1.467, "holes": 0.112}, "HSE06": {"electrons": -1.948, "holes": 0.208}, "dielectric-dependent hybrid": {"electrons": -1.916, "holes": 0.225}, "that hybrid with spin–orbit coupling": {"electrons": -1.918, "holes": 0.235}}, "calculated_alignment": "staggered (type II)", "layers": [{"material": "LaScO₃", "is_an_ordered_model_of_an_alloy": false, "strains_along_the_cell_vectors_in_the_plane_percent": [0.0, 0.0], "principal_strains_in_the_plane_percent": [0.0, 0.0], "strain_along_the_growth_percent": -0.12, "mean_bonds_A": {"Sc–O": 2.104}, "mean_B_O_B_angles_degrees": {"in the plane": 149.3, "across the plane": 147.5}, "electronic_permittivity_r2scan": 4.64, "share_of_exact_exchange": 0.216, "orbitals_of_the_edges_r2scan": {"valence": {"O 2p": 0.96, "La 5p": 0.011, "La 5d": 0.019, "La 4f": 0.006}, "conduction": {"O 2p": 0.022, "Sc 3d": 0.63, "La 5d": 0.099, "La 4f": 0.249}}, "gap_eV": {"r²SCAN": 4.437, "HSE06": 5.776, "dielectric-dependent hybrid": 6.172, "that hybrid with spin–orbit coupling": 6.168}, "structure_before_relaxing_A": {"symbols": ["O", "O", "O", "O", "O", "O", "O", "O", "O", "O", "O", "O", "Sc", "Sc", "Sc", "Sc", "La", "La", "La", "La"], "cell": [[5.733, 0.0, 0.0], [0.0, 5.733, 0.0], [0.0, 0.0, 8.107]], "positions": [[1.289925, 1.576575, -0.202692], [4.156425, 1.289925, 0.202692], [1.576575, 4.443075, -0.202692], [4.443075, 4.156425, 0.202692], [0.286626, 0.0, 2.02675], [2.579874, 2.8665, 2.02675], [1.289925, 1.576575, 4.256192], [4.156425, 1.289925, 3.850808], [1.576575, 4.443075, 4.256192], [4.443075, 4.156425, 3.850808], [-0.286626, 0.0, 6.08025], [3.153126, 2.8665, 6.08025], [0.0, 0.0, 0.0], [2.8665, 2.8665, 0.0], [0.0, 0.0, 4.0535], [2.8665, 2.8665, 4.0535], [2.8665, 0.0, 2.02675], [0.0, 2.8665, 2.02675], [2.8665, 0.0, 6.08025], [0.0, 2.8665, 6.08025]]}, "structure_after_relaxing_A": {"symbols": ["O", "O", "O", "O", "O", "O", "O", "O", "O", "O", "O", "O", "Sc", "Sc", "Sc", "Sc", "La", "La", "La", "La"], "cell": [[5.733, 0.0, 0.0], [0.0, 5.733, 0.0], [0.0, 0.0, 8.097501]], "positions": [[1.182107, 1.69116, 7.6738], [4.048607, 1.17534, 0.423701], [1.684393, 4.55766, 7.6738], [4.550893, 4.04184, 0.423701], [0.56364, 0.175148, 2.024375], [2.30286, 3.041648, 2.024375], [1.182107, 1.69116, 4.472452], [4.048607, 1.17534, 3.625049], [1.684393, 4.55766, 4.472452], [4.550893, 4.04184, 3.625049], [5.16936, -0.175148, 6.073126], [3.43014, 2.691352, 6.073126], [0.0, 0.0, -0.0], [2.8665, 2.8665, -0.0], [0.0, 0.0, 4.048751], [2.8665, 2.8665, 4.048751], [2.921745, -0.229547, 2.024375], [-0.055245, 2.636953, 2.024375], [2.811255, 0.229547, 6.073126], [0.055245, 3.096047, 6.073126]]}}, {"material": "BaSn₀.₇₅Ti₀.₂₅O₃", "is_an_ordered_model_of_an_alloy": true, "strains_along_the_cell_vectors_in_the_plane_percent": [-1.05, -1.05], "principal_strains_in_the_plane_percent": [-1.05, -1.05], "strain_along_the_growth_percent": 0.72, "mean_bonds_A": {"Sn–O": 2.056, "Ti–O": 1.987}, "mean_B_O_B_angles_degrees": {"in the plane": 179.9, "across the plane": 180.0}, "electronic_permittivity_r2scan": 4.55, "share_of_exact_exchange": 0.22, "orbitals_of_the_edges_r2scan": {"valence": {"O 2p": 1.0}, "conduction": {"O 2s": 0.216, "O 2p": 0.156, "Sn 5s": 0.536, "Ti 4s": 0.022, "Ti 3d": 0.015, "Ba 5s": 0.008, "Ba 6s": 0.043}}, "gap_eV": {"r²SCAN": 3.082, "HSE06": 4.035, "dielectric-dependent hybrid": 4.481, "that hybrid with spin–orbit coupling": 4.485}, "structure_before_relaxing_A": {"symbols": ["O", "O", "O", "O", "O", "O", "O", "O", "O", "O", "O", "O", "Sn", "Sn", "Sn", "Ti", "Ba", "Ba", "Ba", "Ba"], "cell": [[5.733, 0.0, 0.0], [0.0, 5.733, 0.0], [0.0, 0.0, 8.2462]], "positions": [[1.289925, 1.576575, -0.206154], [4.156425, 1.289925, 0.206154], [1.576575, 4.443075, -0.206154], [4.443075, 4.156425, 0.206154], [0.286652, 0.0, 2.06155], [2.579848, 2.8665, 2.06155], [1.289925, 1.576575, 4.329254], [4.156425, 1.289925, 3.916946], [1.576575, 4.443075, 4.329254], [4.443075, 4.156425, 3.916946], [-0.286652, 0.0, 6.18465], [3.153152, 2.8665, 6.18465], [0.0, 0.0, 0.0], [2.8665, 2.8665, 0.0], [0.0, 0.0, 4.1231], [2.8665, 2.8665, 4.1231], [2.8665, 0.0, 2.06155], [0.0, 2.8665, 2.06155], [2.8665, 0.0, 6.18465], [0.0, 2.8665, 6.18465]]}, "structure_after_relaxing_A": {"symbols": ["O", "O", "O", "O", "O", "O", "O", "O", "O", "O", "O", "O", "Sn", "Sn", "Sn", "Ti", "Ba", "Ba", "Ba", "Ba"], "cell": [[5.733, 0.0, 0.0], [0.0, 5.733, 0.0], [-2e-06, 5.5e-05, 8.252631]], "positions": [[1.431701, 1.436072, 8.252662], [4.296996, 1.431714, 1.1e-05], [1.436001, 4.30134, 8.25262], [4.301296, 4.296983, -3.1e-05], [-1.4e-05, -4.4e-05, 2.072337], [2.866533, 2.866527, 2.121922], [1.46795, 1.467157, 4.126272], [4.265857, 1.467963, 4.126313], [1.467141, 4.265092, 4.126317], [4.265048, 4.265897, 4.126359], [5.733012, 9.9e-05, 6.180294], [2.866464, 2.866528, 6.130709], [-0.0, 0.0, 0.0], [2.8665, 2.8665, 0.0], [-1e-06, 2.7e-05, 4.126315], [2.866499, 2.866527, 4.126315], [2.866493, 1.5e-05, 2.091652], [1.4e-05, 2.8665, 2.09167], [2.866505, 4e-05, 6.160979], [-1.7e-05, 2.866555, 6.160961]]}}], "superlattice": {"thicknesses_A": {"BaSn₀.₇₅Ti₀.₂₅O₃": 22.7, "LaScO₃": 26.3}, "atoms_held": [1, 3, 6, 8, 11, 14, 17, 20, 23, 26, 29, 31, 34, 36, 39, 42, 45, 48, 51, 53, 56, 59, 63, 66, 70, 73, 76, 79, 82, 85, 89, 92, 95, 98, 102, 105, 108, 111, 115, 118], "structure_before_relaxing_A": {"symbols": ["O", "O", "O", "O", "O", "O", "O", "O", "O", "O", "O", "O", "O", "O", "O", "O", "O", "O", "O", "O", "O", "O", "O", "O", "O", "O", "O", "O", "O", "O", "O", "O", "O", "Sn", "Sn", "Sn", "Sn", "Sn", "Sn", "Sn", "Sn", "Ti", "Ti", "Ti", "Ba", "Ba", "Ba", "Ba", "Ba", "Ba", "Ba", "Ba", "Ba", "Ba", "Ba", "O", "O", "O", "O", "O", "O", "O", "O", "O", "O", "O", "O", "O", "O", "O", "O", "O", "O", "O", "O", "O", "O", "O", "O", "O", "O", "O", "O", "O", "O", "O", "O", "O", "O", "O", "O", "O", "O", "O", "Sc", "Sc", "Sc", "Sc", "Sc", "Sc", "Sc", "Sc", "Sc", "Sc", "Sc", "Sc", "Sc", "La", "La", "La", "La", "La", "La", "La", "La", "La", "La", "La", "La", "La"], "cell": [[5.733, 0.0, 0.0], [0.0, 5.733, 0.0], [-6e-06, 0.000151, 49.011613]], "positions": [[1.431703, 1.436017, 3.1e-05], [1.431701, 1.436072, 8.252662], [1.431699, 1.436127, 16.505293], [4.296994, 1.431769, 8.252642], [4.296992, 1.431824, 16.505273], [1.435998, 4.301436, 49.011603], [1.436001, 4.30134, 8.25262], [1.435999, 4.301395, 16.505251], [4.301294, 4.297038, 8.2526], [4.301292, 4.297093, 16.505231], [5.732986, 5.732956, 2.072337], [5.732984, 5.733011, 10.324968], [5.732982, 6.6e-05, 18.577599], [2.866533, 2.866527, 2.121922], [2.866531, 2.866582, 10.374553], [2.866529, 2.866637, 18.627184], [1.46795, 1.467157, 4.126272], [1.467948, 1.467212, 12.378903], [1.467946, 1.467267, 20.631534], [4.265857, 1.467963, 4.126313], [4.265855, 1.468018, 12.378944], [4.265853, 1.468073, 20.631575], [1.467141, 4.265092, 4.126317], [1.467139, 4.265147, 12.378948], [1.467137, 4.265202, 20.631579], [4.265048, 4.265897, 4.126359], [4.265046, 4.265952, 12.37899], [4.265044, 4.266007, 20.631621], [1.2e-05, 9.9e-05, 6.180294], [1e-05, 0.000154, 14.432925], [2.866464, 2.866528, 6.130709], [2.866462, 2.866583, 14.38334], [2.86646, 2.866638, 22.635971], [0.0, 0.0, 0.0], [5.732998, 5.5e-05, 8.252631], [5.732996, 0.00011, 16.505262], [2.866498, 2.866555, 8.252631], [2.866496, 2.86661, 16.505262], [-1e-06, 2.7e-05, 4.126315], [5.732997, 8.2e-05, 12.378946], [5.732995, 0.000137, 20.631577], [2.866499, 2.866527, 4.126315], [2.866497, 2.866582, 12.378946], [2.866495, 2.866637, 20.631577], [2.866493, 1.5e-05, 2.091652], [2.866491, 7e-05, 10.344283], [2.866489, 0.000125, 18.596914], [1.4e-05, 2.8665, 2.09167], [1.2e-05, 2.866555, 10.344301], [1e-05, 2.86661, 18.596932], [2.866505, 4e-05, 6.160979], [2.866503, 9.5e-05, 14.41361], [5.732983, 2.866555, 6.160961], [5.732981, 2.86661, 14.413592], [5.732979, 2.866665, 22.666223], [1.182101, 1.691311, 24.295409], [1.182101, 1.691311, 32.39291], [1.182101, 1.691311, 40.490411], [4.048601, 1.175491, 25.142811], [4.048601, 1.175491, 33.240312], [4.048601, 1.175491, 41.337813], [4.048607, 1.17534, 0.423701], [1.684387, 4.557811, 24.295409], [1.684387, 4.557811, 32.39291], [1.684387, 4.557811, 40.490411], [4.550888, 4.041991, 25.142811], [4.550888, 4.041991, 33.240312], [4.550888, 4.041991, 41.337813], [4.550893, 4.04184, 0.423701], [0.563634, 0.175299, 26.743485], [0.563634, 0.175299, 34.840986], [0.563634, 0.175299, 42.938487], [2.302854, 3.041799, 26.743485], [2.302854, 3.041799, 34.840986], [2.302854, 3.041799, 42.938487], [1.182101, 1.691311, 29.191562], [1.182101, 1.691311, 37.289063], [1.182101, 1.691311, 45.386564], [4.048601, 1.175491, 28.344159], [4.048601, 1.175491, 36.44166], [4.048601, 1.175491, 44.539161], [1.684387, 4.557811, 29.191562], [1.684387, 4.557811, 37.289063], [1.684387, 4.557811, 45.386564], [4.550888, 4.041991, 28.344159], [4.550888, 4.041991, 36.44166], [4.550888, 4.041991, 44.539161], [5.169355, 5.558003, 22.694735], [5.169354, 5.558003, 30.792236], [5.169355, 5.558003, 38.889737], [5.169355, 5.558003, 46.987238], [3.430135, 2.691503, 30.792236], [3.430135, 2.691503, 38.889737], [3.430135, 2.691503, 46.987238], [5.732994, 0.000151, 24.71911], [5.732994, 0.000151, 32.816611], [5.732994, 0.000151, 40.914112], [2.866494, 2.866651, 24.71911], [2.866494, 2.866651, 32.816611], [2.866494, 2.866651, 40.914112], [2.8665, 2.8665, -0.0], [5.732994, 0.000151, 28.767861], [5.732994, 0.000151, 36.865362], [-6e-06, 0.000151, 44.962863], [2.866494, 2.866651, 28.767861], [2.866494, 2.866651, 36.865362], [2.866494, 2.866651, 44.962863], [2.92174, 5.503604, 26.743485], [2.92174, 5.503604, 34.840986], [2.92174, 5.503604, 42.938487], [5.67775, 2.637104, 26.743485], [5.67775, 2.637104, 34.840986], [5.67775, 2.637104, 42.938487], [2.811249, 0.229698, 22.694735], [2.811249, 0.229698, 30.792236], [2.811249, 0.229698, 38.889737], [2.811249, 0.229698, 46.987238], [0.055239, 3.096198, 30.792236], [0.055239, 3.096198, 38.889737], [0.055239, 3.096198, 46.987238]]}, "structure_after_relaxing_A": {"symbols": ["O", "O", "O", "O", "O", "O", "O", "O", "O", "O", "O", "O", "O", "O", "O", "O", "O", "O", "O", "O", "O", "O", "O", "O", "O", "O", "O", "O", "O", "O", "O", "O", "O", "Sn", "Sn", "Sn", "Sn", "Sn", "Sn", "Sn", "Sn", "Ti", "Ti", "Ti", "Ba", "Ba", "Ba", "Ba", "Ba", "Ba", "Ba", "Ba", "Ba", "Ba", "Ba", "O", "O", "O", "O", "O", "O", "O", "O", "O", "O", "O", "O", "O", "O", "O", "O", "O", "O", "O", "O", "O", "O", "O", "O", "O", "O", "O", "O", "O", "O", "O", "O", "O", "O", "O", "O", "O", "O", "O", "Sc", "Sc", "Sc", "Sc", "Sc", "Sc", "Sc", "Sc", "Sc", "Sc", "Sc", "Sc", "Sc", "La", "La", "La", "La", "La", "La", "La", "La", "La", "La", "La", "La", "La"], "cell": [[5.733, 0.0, 0.0], [0.0, 5.733, 0.0], [-6e-06, 0.000151, 49.011613]], "positions": [[1.235274, 1.600738, -0.37489], [1.431701, 1.436072, 8.252662], [1.425285, 1.436493, 16.490293], [4.296994, 1.431769, 8.252642], [4.297711, 1.433973, 16.546755], [1.567474, 4.498812, 48.637862], [1.436001, 4.30134, 8.25262], [1.430388, 4.302618, 16.475068], [4.301294, 4.297038, 8.2526], [4.301114, 4.29672, 16.537898], [5.895461, 5.746102, 2.051122], [5.732984, 5.733011, 10.324968], [5.802325, -0.019013, 18.593893], [2.755331, 2.873283, 2.164164], [2.866531, 2.866582, 10.374553], [2.775106, 2.880192, 18.623808], [1.484918, 1.446101, 4.172763], [1.467948, 1.467212, 12.378903], [1.492973, 1.414489, 20.790756], [4.284813, 1.461817, 4.078358], [4.265855, 1.468018, 12.378944], [4.256307, 1.467827, 20.513141], [1.456946, 4.249269, 4.173192], [1.467139, 4.265147, 12.378948], [1.496894, 4.314795, 20.812681], [4.273333, 4.271857, 4.078256], [4.265046, 4.265952, 12.37899], [4.235217, 4.283101, 20.567448], [-0.019583, -0.001541, 6.181554], [1e-05, 0.000154, 14.432925], [2.89197, 2.863457, 6.143545], [2.866462, 2.866583, 14.38334], [3.066451, 2.730384, 22.562722], [-0.036666, 0.023249, -0.02029], [5.732998, 5.5e-05, 8.252631], [5.734705, -0.00099, 16.506632], [2.866498, 2.866555, 8.252631], [2.857308, 2.869016, 16.510065], [5.744678, -0.00603, 4.127766], [5.732997, 8.2e-05, 12.378946], [5.720516, 0.010163, 20.649062], [2.838033, 2.858192, 4.106468], [2.866497, 2.866582, 12.378946], [2.921873, 2.896546, 20.660095], [2.890419, -0.020659, 2.130274], [2.866491, 7e-05, 10.344283], [2.860908, 0.009998, 18.592675], [-0.017589, 2.846616, 2.123733], [1.2e-05, 2.866555, 10.344301], [0.003412, 2.866713, 18.588856], [2.872697, -0.003704, 6.169547], [2.866503, 9.5e-05, 14.41361], [5.726008, 2.863378, 6.168528], [5.732981, 2.86661, 14.413592], [5.76571, 2.920021, 22.684514], [1.289373, 1.618452, 24.496937], [1.182101, 1.691311, 32.39291], [1.18251, 1.693284, 40.489287], [4.104881, 1.180902, 25.008324], [4.048601, 1.175491, 33.240312], [4.050416, 1.184537, 41.340894], [4.093436, 1.232373, 0.122395], [1.823412, 4.630206, 24.334093], [1.684387, 4.557811, 32.39291], [1.680389, 4.560059, 40.487769], [4.585894, 4.041525, 25.114895], [4.550888, 4.041991, 33.240312], [4.54507, 4.051764, 41.343432], [4.505602, 4.114933, 0.110657], [0.556358, 0.124354, 26.755745], [0.563634, 0.175299, 34.840986], [0.560339, 0.182279, 42.926897], [2.340276, 3.071263, 26.737381], [2.302854, 3.041799, 34.840986], [2.298964, 3.050224, 42.928002], [1.191889, 1.692384, 29.170421], [1.182101, 1.691311, 37.289063], [1.149942, 1.719114, 45.361514], [4.061501, 1.179249, 28.30745], [4.048601, 1.175491, 36.44166], [4.026836, 1.162081, 44.558931], [1.689785, 4.550754, 29.205988], [1.684387, 4.557811, 37.289063], [1.708467, 4.593748, 45.355078], [4.572242, 4.031285, 28.347654], [4.550888, 4.041991, 36.44166], [4.570746, 4.025777, 44.573088], [5.349995, 5.742011, 22.654269], [5.169492, 5.561655, 30.791852], [5.169355, 5.558003, 38.889737], [5.24448, 5.620566, 46.952055], [3.437063, 2.684856, 30.789651], [3.430135, 2.691503, 38.889737], [3.338345, 2.721521, 46.958172], [5.810705, -0.032533, 24.735838], [5.732994, 0.000151, 32.816611], [5.73035, 0.004711, 40.905661], [2.867113, 2.861665, 24.728312], [2.866494, 2.866651, 32.816611], [2.864648, 2.871088, 40.908885], [2.904468, 2.898817, 0.019894], [5.738215, -0.007729, 28.764229], [5.732994, 0.000151, 36.865362], [5.750472, 0.002792, 44.933904], [2.886639, 2.876641, 28.761991], [2.866494, 2.866651, 36.865362], [2.840118, 2.875302, 44.95287], [2.941885, 5.52667, 26.680344], [2.92174, 5.503604, 34.840986], [2.919349, 5.508818, 42.936236], [5.712198, 2.628733, 26.734337], [5.67775, 2.637104, 34.840986], [5.673242, 2.642274, 42.936507], [2.875135, 0.180782, 22.688137], [2.812372, 0.229827, 30.785504], [2.811249, 0.229698, 38.889737], [2.826713, 0.232463, 46.986755], [0.064748, 3.095501, 30.779622], [0.055239, 3.096198, 38.889737], [-0.013508, 3.062568, 46.985817]]}}, "run_times": ["r²SCAN relaxation of a strained layer in the DFT code, 4 runs (20 atoms): 45 to 186 s each on 16 vCPUs (Intel Xeon).", "r²SCAN bands and permittivity of a strained layer in the DFT code (20 atoms): 61 s on 16 vCPUs (AMD EPYC).", "r²SCAN, HSE06, dielectric-dependent hybrid and spin–orbit levels of a strained layer in the DFT code, 2 runs (20 atoms): 133 s each on 16 vCPUs (AMD EPYC).", "r²SCAN bands and permittivity of a strained layer in the DFT code (20 atoms): 314 s on 16 vCPUs (AMD EPYC).", "r²SCAN relaxation of the superlattice (120 atoms): 331 s on 16 vCPUs (Intel Xeon)."]}